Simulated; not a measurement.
{"material": "amorphous Ge₃₁Te₅₀Se₁₉", "nominal_atomic_percent": {"Ge": 31.0, "Se": 19.0, "Te": 50.0}, "how_its_cells_were_made": "A learned potential (a NEP) cooled 6 melts of about 100 atoms (starting temperature 1200 K) at 0.7 K/ps, under 0.3 GPa, and another, PET-MAD, annealed them. VASP, in r²SCAN+rVV10 without spin, then relaxed each glass's atoms and volume at 0 K. The melts were cooled under a load, which was chosen to bring six trial glasses near their measured densities. So fast a quench leaves more disorder than a real glass has, and the composition may really crystallise or unmix.", "cell": "Number 4 of 6. One cell's values scatter about the glass's.", "atoms_in_the_cell": {"Ge": 31, "Se": 19, "Te": 50}, "structure": {"method": "A learned potential's quench, last relaxed in r²SCAN+rVV10 by our DFT code.", "cubic_cell_side_angstrom": 14.852, "positions_angstrom": {"Ge": [[2.62, 7.44, 13.01], [7.31, 10.26, 4.61], [0.64, 6.54, 9.68], [7.22, 13.08, 2.57], [8.78, 12.74, 14.11], [10.49, 6.69, 7.53], [13.09, 0.09, 11.94], [4.88, 2.96, 11.67], [5.79, 5.49, 13.55], [7.7, 8.57, 9.03], [11.37, 2.38, 6.72], [6.69, 7.48, 7.03], [10.91, 2.01, 14.27], [9.81, 1.52, 10.59], [9.61, 10.14, 6.3], [0.11, 2.28, 5.43], [9.22, 9.0, 1.04], [11.46, 12.85, 8.41], [11.15, 9.68, 13.0], [1.98, 0.25, 11.54], [7.39, 4.01, 1.64], [14.54, 10.31, 4.92], [13.37, 13.55, 5.07], [12.42, 0.47, 8.05], [2.98, 7.07, 6.86], [12.48, 7.39, 1.27], [4.75, 14.14, 4.78], [14.38, 8.57, 13.03], [1.25, 4.16, 12.01], [9.44, 1.69, 1.4], [4.48, 2.83, 3.67]], "Se": [[7.09, 1.74, 0.92], [13.55, 11.78, 3.34], [0.16, 1.22, 12.79], [12.24, 1.73, 10.27], [9.9, 14.57, 2.6], [9.5, 8.09, 13.7], [1.27, 5.56, 7.57], [0.56, 6.61, 13.96], [14.17, 4.81, 10.62], [5.88, 1.45, 4.94], [8.39, 10.72, 8.39], [9.77, 11.3, 1.1], [7.9, 5.33, 14.57], [10.69, 8.07, 2.68], [4.3, 3.66, 13.89], [11.56, 14.64, 13.71], [4.98, 5.83, 7.39], [9.42, 2.83, 12.57], [5.54, 9.21, 5.91]], "Te": [[8.64, 3.26, 8.96], [0.26, 9.16, 8.98], [2.64, 14.18, 6.33], [5.76, 11.38, 11.28], [13.04, 9.81, 0.09], [14.4, 11.67, 7.12], [0.1, 1.07, 7.87], [6.46, 5.0, 11.03], [7.01, 8.16, 2.12], [1.26, 13.11, 10.03], [1.77, 9.93, 12.36], [2.7, 2.45, 10.18], [7.03, 12.98, 5.4], [12.48, 0.31, 2.82], [6.22, 0.71, 11.5], [2.92, 9.27, 8.25], [9.5, 6.93, 9.95], [2.39, 3.83, 4.95], [13.46, 7.92, 5.0], [3.66, 14.28, 13.35], [10.21, 11.79, 11.9], [4.7, 7.68, 14.55], [5.54, 5.11, 3.03], [9.68, 3.85, 2.86], [10.43, 12.68, 5.91], [5.67, 10.75, 2.37], [6.41, 11.39, 13.96], [11.59, 5.82, 14.19], [8.83, 2.02, 6.52], [1.43, 3.82, 2.3], [6.01, 8.65, 10.97], [5.88, 0.78, 8.76], [3.0, 6.11, 10.79], [0.69, 0.14, 3.93], [4.51, 13.61, 2.24], [8.62, 6.36, 5.72], [11.86, 8.97, 7.45], [12.39, 2.69, 4.26], [1.38, 13.26, 14.69], [2.2, 10.69, 0.22], [2.25, 10.14, 4.26], [12.57, 8.39, 11.19], [12.31, 4.79, 7.3], [13.02, 3.46, 14.74], [14.72, 7.04, 2.59], [4.37, 13.34, 8.42], [9.22, 13.98, 9.81], [3.2, 1.64, 1.77], [2.68, 7.45, 4.23], [13.55, 12.52, 11.17]]}}, "density": {"method": "The volume that VASP's r²SCAN+rVV10 gave after the learned potential's quench.", "known_error": "It was about 4% under the measured density in 32 chalcogenide glasses and films.", "g_per_cm3": 5.14}, "thermal_conductivity": {"method": "Calculated by the harmonic theory of Allen and Feldman, in r²SCAN+rVV10 without spin, by our plane-wave PAW DFT code. That relaxed the cell's atoms again at its volume, to 0.003 eV/Å, and found its force constants by perturbation theory, at 300 eV and Γ. They were interpolated to 4×4×4 wavevectors. The long-ranged forces of the Born charges are left out in this cell, and the levels there are smeared by 0.05 eV. A mode's diffusivity sums its couplings to the others by the heat flux, and we gave that sum's delta function a Gaussian's standard deviation of 0.31 meV, which is four spacings of the lower half of the modes. The modes have Bose–Einstein statistics, and the structure is frozen at every temperature. Anharmonicity, the long free paths of sound waves, any electrons' heat and a film's interfaces are left out.", "known_error": "It usually reads low, and it failed its check on changes. For about 35 chalcogenide glasses and films at room temperature, it gave a median of about 0.75 of the measured value, and 0.6 to 1.15 for eight in ten. Most bulk selenides read about 0.7, as did Ge₂Sb₂Te₅, the best-measured film, while one laboratory's films and two Te-rich glasses mostly read high. It followed the changes among bulk Ge–Ga–Se glasses, but among like tellurides it did worse than assuming none. Other temperatures are unchecked, and many such glasses soften or crystallise below 600 K.", "cautions": ["Some of these results are doubtful; see the notes after them."], "at_300_k_w_per_m_k": 0.138, "along_x_y_and_z_at_300_k_w_per_m_k": [0.163, 0.132, 0.119], "by_temperature_w_per_m_k": {"100 K": 0.129, "150 K": 0.134, "200 K": 0.136, "250 K": 0.137, "300 K": 0.138, "400 K": 0.138, "500 K": 0.138, "600 K": 0.139}, "notes_on_the_results": {"cautions": ["In this cell, some interpolated modes away from Γ are imaginary, and are left out.", "Its response to a field was very uneven, or off by over 10% by the program's estimate, so it was run again without the field."]}}, "run_times": ["r²SCAN+rVV10 relaxation, perturbation theory with a field and Allen–Feldman sums in our DFT code (100 atoms): 3,304 s on 16 vCPUs (AMD EPYC).", "r²SCAN+rVV10 relaxation, perturbation theory and Allen–Feldman sums in our DFT code (100 atoms): 2,664 s on 16 vCPUs (AMD EPYC)."]}